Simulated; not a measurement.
{"formula": "Ag2Sn", "space_group": "I4/mmm", "property": "optical response and colour of a metal", "method": {"name": "r²SCAN", "program": "dft", "known_error": "In our tests on 21 metals, its reflectance near 633 nm missed the measured one by 4 percentage points in the median, but by 19 to 28 in copper, TiN and AuAl₂, and in an earlier test by 38 in VN."}, "notes": ["The spectrum is that of independent particles, without local fields or spin–orbit coupling. The free electrons' damping isn't calculated, but taken as 0.1 eV. The transitions between bands are smeared by 0.1 eV, and their lifetimes, which would smooth peaks and dips, are left out.", "A reflectance is a flat surface's at normal incidence, and the colour is that of its mirror reflection in daylight. They and ε are means over polarisations. The film is free-standing and has that mean ε, and the sunlight is AM1.5G. The sphere is far smaller than the wavelength, and a value for a range is a mean over photon energy. The dip is the lowest clear local minimum from 390 to 750 nm, and its place is only rough.", "r²SCAN puts the filled d bands of Ag too high, so any transitions from them begin too low, in a true metal by some tenths of an eV.", "The lowest plasmon is taken as the first energy at which ε₁ rises through zero with an ε₂ under 2, or under 5 if that zero is sharp. The strongest peak of energy loss can lie far higher. Over 8 eV ε₁ often grazes zero, so the plasmon can be many eV wide, and another zero could have counted. Its energy hasn't been tested against measurement.", "The remaining notes are on the crystal's structure and ground state.", "r²SCAN puts grey tin, the reference for Sn, about 0.1 eV per atom too far below white tin, the metal (against the real difference in Mehl et al., arXiv:2010.07168). So a metal's formation energy can be about 0.1 eV too high for each Sn atom, as our fit to measured intermetallics also finds, with a wide scatter. That changes its energy above the hull only where elemental Sn is a competing phase."], "values": {"unscreened_plasma_energy_of_free_electrons_eV": 7.6, "least_unscreened_plasma_energy_over_polarisations_eV": 6.23, "polarisation_of_plasmon_and_onset": "across c", "lowest_plasmon_eV": 9.73, "interband_onset_eV": null, "reflectance_percent": {"450 nm": 65, "550 nm": 62, "633 nm": 62, "650 nm": 62}, "permittivity_at_633_nm": {"ε1": -7.5, "ε2": 17}, "dip_in_reflectance": {"wavelength_nm": 600, "reflectance_percent": 61}, "interband_ε2": {"0.5 eV": 52, "0.75 eV": 36, "1 eV": 20, "1.25 eV": 16, "1.5 eV": 14, "2 eV": 17, "3 eV": 13, "5 eV": 3.3}, "plasmonic_quality_−ε1/ε2_at_633_nm": 0.44, "colour_CIELAB": {"L*": 83, "a*": -1, "b*": -3, "C*": 3}, "sunlight_absorbed_by_an_opaque_piece_percent": 27, "daylight_through_a_10_nm_film_percent": 22, "width_of_hyperbolic_range_eV": 0.0, "absorption_of_a_small_sphere_in_water_um2_per_um3": {"400 to 700 nm": 13, "700 to 1350 nm": 4.3}, "mean_interband_ε2_from_800_to_2500_nm": 26}, "structure": {"cell": {"a": 3.693, "c": 8.771}, "sites": [["Ag", "4e", 0, 0, 0.3297], ["Sn", "2a", 0, 0, 0]], "relaxed_in": "r²SCAN", "starting_structure": "a calculated one from the Alexandria database"}, "ground_state": {"method": "r²SCAN", "program": "dft", "energy_above_hull_meV_per_atom": 83, "magnetic_order": "none"}, "notes_on_the_results": {"notes": ["The free electrons' plasma energy is 7.60 eV (8.2 across c and 6.2 along c). The plasmon is given for light polarised across c, where the crystal conducts best. With the transitions between bands, the lowest plasmon lies at 9.73 eV, where that polarisation's ε₁ rises through zero and ε₂, with the free electrons' part, is 1.4.", "Up to 8 eV, the mean ε₂ of the transitions between bands has a local peak of 19 at 2.3 eV. For light polarised across c, the ε₂ of the transitions between bands is already over 1 at 0.3 eV, the lowest energy that is looked at, so no onset is given. A clear window, in which it stays under 1 just above the plasmon, is looked for only where the plasmon lies under 5 eV.", "At 633 nm, by axis, ε is −13 + 17i across c and 3.5 + 17i along c. Depending on the polarisation, it reflects 69% across c and 48% along c, a contrast of 21 points.", "The absorption of a small sphere of it in water has no strong, clear peak between 0.5 and 5 eV, but rises to 164 μm² per μm³ by 5 eV. The sphere's plasmon needs ε₁ near −3.5 and a small ε₂.", "From 1.74 eV to 2.44 eV, ε₁ is negative for one polarisation and positive for another. But to count as hyperbolic it has to be larger in size than ε₂ in both, and no such range is 0.05 eV wide. Within that stretch it comes nearest at 2.08 eV, where ε is −12 + 18i across c and 4.8 + 19i along c."]}, "run_times": {"this_property": ["r²SCAN single point with independent-particle optics (3 atoms, 972 k-points, 486-point k-mesh for the optics, 45 bands, k·p interpolation between the k-points): 21 s on 4 vCPUs (AMD EPYC)."]}}